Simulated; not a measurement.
{"formula": "Zr2Ir2Sn", "space_group": "P4/mbm", "property": "Mössbauer parameters", "of": {"nucleus": "119Sn"}, "method": {"name": "r²SCAN", "program": "dft", "known_error": "In our tests its isomer shifts missed 27 measured ones by 0.12 mm/s on average, and its splittings were typically a quarter off, and too large for tin(II)."}, "notes": ["The parameters are for atoms at rest. Velocities are for the γ ray of 23.87 keV. The splitting has the sign of eQVzz, for the excited level's tabulated quadrupole moment Q of −132 mb (Stone, IAEA, INDC(NDS)-0833, 2021).", "The isomer shift is against CaSnO₃ or SnO₂, from the density at the nucleus by a straight line that is fitted to the measured shifts of 27 sites. How well it ranks similar crystals hasn't been tested.", "Spin–orbit coupling is left out, which can move the gradients at and beside Ir and Sn. In our tests it moved some heavy elements' by next to nothing, and Bi's in Bi₂Se₃ by over half."], "values": {"sites": {"Sn": {"isomer_shift_mm_per_s": 1.73, "quadrupole_splitting_mm_per_s": -0.52, "Vzz_1e21_V_per_m2": 6.33, "asymmetry": 0, "Vzz_axis": "along c (towards a neighbouring Sn)"}}}, "structure": {"cell": {"a": 7.717, "c": 3.19}, "sites": [["Zr", "4g", 0.1637, 0.6637, 0], ["Ir", "4h", 0.3689, 0.8689, 0.5], ["Sn", "2b", 0, 0, 0.5]], "relaxed_in": "r²SCAN", "starting_structure": "a calculated one from the Alexandria database"}, "ground_state": {"method": "r²SCAN", "program": "dft", "energy_above_hull_meV_per_atom": 62, "magnetic_order": "none"}, "notes_on_the_results": {"notes": ["By Löwdin's projections, Sn's valence shell holds 1.42 s and 2.92 p electrons, of which the p orbital along the axis of Vzz holds 0.88 electrons, and the two across it 1.02 each on average. These counts move charge from anions to cations, so they compare only between sites with like neighbours, and to about 0.03 electron. In our tests an imbalance of under 0.2 electron followed the gradient poorly. In a few test crystals an s electron was worth about +3.6 mm/s of shift, and a p electron −0.4."]}, "run_times": {"this_property": ["r²SCAN single point with electric field gradients (10 atoms, 2,106 k-points): 14 s on 16 vCPUs (AMD EPYC).", "r²SCAN single point with electric field gradients (10 atoms, 980 k-points): 28 s on 4 vCPUs (AMD EPYC).", "r²SCAN single point (10 atoms, 450 k-points): 25 s on 4 vCPUs (AMD EPYC).", "Together these used 7.3 vCPU-minutes."]}}